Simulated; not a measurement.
{"formula": "Y2MnFe", "space_group": "R3m", "property": "electric field gradients and quadrupole couplings", "method": {"name": "r²SCAN+rVV10", "program": "dft", "known_error": "In our tests on 74 crystals, none a known magnet or with a U, 83 quadrupole couplings lay typically 10% from the measured ones, but small ones can be far off, and in four salts with nearly degenerate d orbitals Fe's Mössbauer splittings were mostly 1.6 to 3 times too large."}, "notes": ["The gradients are for atoms at rest. Vzz is the tensor's principal value of largest size. A coupling is the size of eQVzz/h, for the isotope's tabulated quadrupole moment Q (Stone, IAEA, INDC(NDS)-0833, 2021). A site's number counts its element's sites in the structure's order.", "The gradients are those of the magnetic state, whose order, uneven filling of the orbitals or slight distortion can give a site a gradient or an asymmetry that the structure's symmetry forbids. Where it makes a site's atoms differ, the largest is given. An NQR line leaves out the hyperfine field of that order, which would split it.", "The remaining notes are on the crystal's structure and ground state.", "r²SCAN puts the magnetic metals Cr, Fe and Co too low in energy beside many of their compounds, so one that has been made can seem unstable, most of all where that element is among its competing phases.", "r²SCAN+rVV10 can give a metal moments that are too large, or that the real one lacks, and can choose the wrong order."], "caution": "Some of these results are doubtful; see the notes after them.", "structure": {"cell": {"a": 3.887, "c": 21.746}, "sites": [["Y", "3a", 0, 0, 0], ["Y", "3a", 0, 0, 0.1892], ["Mn", "3a", 0, 0, 0.4258], ["Fe", "3a", 0, 0, 0.7654]], "relaxed_in": "r²SCAN+rVV10", "starting_structure": "a calculated one from the Alexandria database"}, "values": {"sites": {"Y1": {"Vzz_1e21_V_per_m2": -1.48, "asymmetry": 0.0}, "Y2": {"Vzz_1e21_V_per_m2": -1.45, "asymmetry": 0.0}, "Mn": {"Vzz_1e21_V_per_m2": 2.68, "asymmetry": 0.0, "Vzz_axis": "along c", "isotope": "55Mn", "quadrupole_coupling_size_MHz": 21.4, "highest_NQR_line_MHz": 6.41}, "Fe": {"Vzz_1e21_V_per_m2": 1.83, "asymmetry": 0.0}}}, "ground_state": {"method": "r²SCAN+rVV10", "program": "dft", "energy_above_hull_meV_per_atom": 219, "magnetic_order": "ferrimagnetic", "kind_of_order_is_decided_in_this_method": false}, "notes_on_the_results": {"notes": ["By Löwdin's projections, Mn's d orbitals hold 5.79 electrons, and dxy + dx²−y² − (dxz + dyz)/2 − dz² is +0.11, with z along the axis of Vzz. These counts move charge from anions to cations, so they compare only between sites with like neighbours, and to about 0.03 electron. A positive imbalance makes Vzz more positive, but uneven p orbitals, which aren't counted, often outweigh it.", "At Y1, Y2 and Fe, a coarser mesh of k-points may change the gradient by up to a quarter, or by 0.04 × 10²¹ V/m² where it is small.", "The remaining notes are on the crystal's structure and ground state.", "The magnetic order is undecided, since the lowest states are too close to rank with confidence."]}, "run_times": {"this_property": ["r²SCAN+rVV10 single point with electric field gradients, 2 runs (4 atoms, spin-polarised): 86 s (4,624 k-points) and 2.5 min (13,500 k-points) on 16 vCPUs (AMD EPYC).", "r²SCAN+rVV10 single point (4 atoms, 2,704 k-points, spin-polarised): 56 s on 16 vCPUs (AMD EPYC).", "Together these used 79 vCPU-minutes."]}}